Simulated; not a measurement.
{"formula": "Sr12RhBi6", "space_group": "R-3", "property": "relaxed structure and formation energy", "method": {"name": "r²SCAN+rVV10", "program": "our DFT code"}, "notes": ["A learned potential took the relaxation's first steps, and DFT finished it. No distortion of lower symmetry was looked for, except any that an order of spins or orbitals brings, so the crystal may be unstable against one.", "The hull is built from a list of measured and predicted phases of these elements, in the same method. Most of those were relaxed by a learned potential and then loosely by DFT, which in a few left the potential's cell as it was.", "In our tests the cohesive energies of 22 transition metals missed by 0.4 eV per atom on average, and a compound carries its elements' errors in proportion.", "Without spin–orbit coupling, which lowers free atoms of Tl, Pb, Bi and Po, the cohesive energy is too high.", "A label such as Sr1 counts that element's sites, in the structure's order.", "The formation energy is relative to fcc Sr (ferromagnetic in r²SCAN+rVV10, unlike the real metal; the moments lower that metal by about 8 meV per Sr atom), fcc Rh and rhombohedral Bi.", "Our list of phases has no other structure of this formula, so none was compared.", "r²SCAN+rVV10 can give a metal moments that are too large, or that the real one lacks, and can choose the wrong order."], "caution": "Some of these results are doubtful; see the notes after them.", "values": {"formation_energy_eV_per_atom": -0.845, "energy_above_hull_meV_per_atom": 107, "cohesive_energy_eV_per_atom": 3.18, "band_gap_eV": 0.0, "states_at_fermi_level_per_eV_per_atom": 0.23, "unenhanced_sommerfeld_coefficient_mJ_per_K2_per_mol_of_atoms": 0.53, "density_g_per_cm3": 4.94, "volume_Å3_per_atom": 42.59, "magnetic_order": "ferromagnetic", "kind_of_order_is_decided_in_this_method": false, "net_moment_μB_per_formula_unit": 0.83, "formation_energy_with_spin_orbit_eV_per_atom": -0.83, "band_gap_with_spin_orbit_eV": 0.0, "states_at_fermi_level_with_spin_orbit_per_eV_per_atom": 0.24, "dimensions_of_bonding": 3, "is_polar": false, "nearest_neighbours_Å": {"Sr–Rh": 2.94, "Sr–Bi": 3.3}, "neighbours": {"Sr1": "4 Bi at 3.30 to 3.51 Å and 3 Sr (2 at 3.95 and 1 at 4.08 Å)", "Sr2": "1 Rh at 2.94 Å and 3 Bi (1 at 3.39, 1 at 3.42 and 1 at 3.61 Å)", "Rh": "6 Sr at 2.94 Å [octahedron, angles 85 to 95°]", "Bi": "7 Sr at 3.30 to 3.61 Å"}, "lowest_mixture_of_other_formulas": [{"formula": "Sr5Bi3", "space_group": "P6_3/mcm", "share_of_atoms": 0.777, "formation_energy_eV_per_atom": -1.096, "structure_is_from": "the Materials Project"}, {"formula": "Sr5Rh2Bi", "space_group": "I4/mcm", "share_of_atoms": 0.194, "formation_energy_eV_per_atom": -0.497, "structure_is_by_analogy": true}, {"formula": "Sr6Rh", "space_group": "Pnma", "share_of_atoms": 0.028, "formation_energy_eV_per_atom": -0.127, "structure_is_from": "Alexandria"}], "energy_above_that_mixture_meV_per_atom": 107}, "structure": {"cell": {"a": 14.381, "c": 13.555}, "sites": [["Sr", "18f", 0.0337, 0.2103, 0.3975], ["Sr", "18f", 0.0497, 0.1942, 0.8869], ["Rh", "3a", 0, 0, 0], ["Bi", "18f", 0.0499, 0.2739, 0.649]], "relaxed_in": "r²SCAN+rVV10", "before_relaxation": {"source": "a calculated one from the Alexandria database", "space_group": "R-3", "cell": {"a": 14.534, "c": 13.762}, "sites": [["Sr", "18f", 0.0339, 0.2119, 0.3982], ["Sr", "18f", 0.0488, 0.1935, 0.8865], ["Rh", "3a", 0, 0, 0], ["Bi", "18f", 0.0502, 0.273, 0.649]]}}, "notes_on_the_results": {"notes": ["The values with spin–orbit coupling rest on a further run, with no atom moved and the spins started along c. All the others leave it out. In our tests on six compounds, our DFT code and VASP differed by 0.01 eV per atom on average in the coupling's effect on the formation energy. The coupling's change in the states at the Fermi level is only rough, above all near a band's edge, since its tetrahedra aren't corrected for the bands' curvature.", "The states at the Fermi level are averaged over about 0.1 eV. Its bands overlap so little that this average may be what gives it most of them, so they and the Sommerfeld coefficient are only rough.", "The magnetic order is undecided, since no order with opposed spins was tried.", "It has no gap, as the valence and conduction bands overlap, by at least 0.17 eV.", "With spin–orbit coupling it has no gap, as the valence and conduction bands, of both spins together, overlap by at least 0.17 eV. Without it there is none, as they overlap by at least 0.17 eV. The two overlaps come from different k-points, so a change in them needn't all be the coupling's."], "on_the_method": {"known_error": "On compounds with a large volume per atom in our tests, it missed measured formation enthalpies by 0.06 eV per atom and volumes by 1.7% on average. Its competing phases and elements may have used any of our builds. Put on one zero, their energies agreed within 0.13 meV per atom in nine of ten, but about one magnetic run in fifty ended in another state."}}, "run_times": {"relaxation_and_ground_state": ["The learned potential PET-MAD, first guess at the structure, which DFT may not use (19 atoms): 11 s on 4 vCPUs (AMD EPYC).", "Our DFT code, r²SCAN+rVV10 single point, 4 runs (19 atoms): from 9 s (81 k-points, light settings) to 26 s (81 k-points, spin-polarised, light settings) on 16 vCPUs (Intel Xeon), summing to 75 s.", "Our DFT code, r²SCAN+rVV10 relaxation, 4 runs (19 atoms): from 33 s (128 k-points, 5 steps) to 2.0 min (54 k-points, spin-polarised, 7 steps) on 16 vCPUs (Intel Xeon), summing to 5.0 min.", "Our DFT code, r²SCAN+rVV10 single point with band energies, 3 runs (19 atoms, 128 k-points, spin-polarised): from 64 s (bands at 25 k-points) to 1.9 min (bands at 70 k-points) on 16 vCPUs (Intel Xeon), summing to 4.1 min.", "Our DFT code, r²SCAN+rVV10 single point with density of states (19 atoms, 3×3×3 k-mesh, 6×6×6 k-mesh for the density of states, spin-polarised): 92 s on 16 vCPUs (Intel Xeon).", "Our DFT code, r²SCAN+rVV10+SOC single point with density of states (19 atoms, 3×3×3 k-mesh, 6×6×6 k-mesh for the density of states): 11 min on 16 vCPUs (Intel Xeon).", "Our DFT code, r²SCAN+rVV10+SOC single point with band energies (19 atoms, 3×3×3 k-mesh, bands at 16 k-points): 1.8 min on 16 vCPUs (Intel Xeon).", "Together these used 6.7 vCPU-hours."]}}